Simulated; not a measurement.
{"formula": "MgHgSe2", "space_group": "Pmn2_1", "property": "electric field gradients and quadrupole couplings", "method": {"name": "r²SCAN+rVV10", "program": "dft", "known_error": "These runs use's own PAW data, which differ from the ground state's."}, "notes": ["The gradients are for atoms at rest. Vzz is the tensor's principal value of largest size. A coupling is the size of eQVzz/h, for the isotope's tabulated quadrupole moment Q (Stone, IAEA, INDC(NDS)-0833, 2021). A site's number counts its element's sites in the structure's order.", "Spin–orbit coupling is left out, which can move the gradients at and beside Hg. In our tests it moved some heavy elements' by next to nothing, and Bi's in Bi₂Se₃ by over half.", "We haven't compared a gradient at Hg with measurement, so the known error doesn't cover it.", "The remaining notes are on the crystal's structure and ground state.", "Without spin–orbit coupling, a narrow gap in r²SCAN+rVV10 of a compound of Sb, Te, Hg or Tl can be too wide as well as too narrow."], "caution": "Some of these results are doubtful; see the notes after them.", "values": {"sites": {"Mg": {"Vzz_1e21_V_per_m2": 0.28, "asymmetry": 0.02, "isotope": "25Mg", "quadrupole_coupling_size_MHz": 1.37, "highest_NQR_line_MHz": 0.41}, "Hg": {"Vzz_1e21_V_per_m2": -1.34, "asymmetry": 0.99, "isotope": "201Hg", "quadrupole_coupling_size_MHz": 12.6, "highest_NQR_line_MHz": 7.23}, "Se1": {"Vzz_1e21_V_per_m2": 12.6, "asymmetry": 0.03}, "Se2": {"Vzz_1e21_V_per_m2": -12.2, "asymmetry": 0.05}}}, "structure": {"cell": {"a": 4.292, "b": 7.333, "c": 6.979}, "sites": [["Mg", "2a", 0, 0.0803, 0], ["Hg", "2a", 0, 0.4085, 0.4966], ["Se", "2a", 0, 0.0663, 0.3677], ["Se", "2a", 0, 0.4105, 0.8789]], "relaxed_in": "r²SCAN+rVV10", "starting_structure": "a calculated one from the Alexandria database"}, "ground_state": {"method": "r²SCAN+rVV10", "program": "dft", "energy_above_hull_meV_per_atom": 35, "magnetic_order": "none"}, "notes_on_the_results": {"notes": ["Where the asymmetry is near 1, Vzz's sign and axis say little."]}, "run_times": {"this_property": ["r²SCAN+rVV10 single point with electric field gradients (8 atoms, 168 k-points): 22 s on 4 vCPUs (Intel Xeon)."]}}